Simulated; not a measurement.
{"formula": "Li2TlInTe4", "space_group": "I-4", "property": "orbital make-up of the electronic states", "method": {"name": "r²SCAN+rVV10, with Löwdin's projections of the states", "program": "our DFT code", "known_error": "In our tests on 61 crystals, our DFT code and VASP agreed within 0.05 eV on a centre and 1 point on a share nine times in ten, but another choice of orbitals often changes a share by 10 to 60% of itself, and typically moves a centre by 0.1 eV, or by 0.3 for an early metal's d and 0.7 for a metal's p."}, "notes": ["Our DFT code projects the states on free atoms' orbitals, made orthogonal by Löwdin's method, and our own script averages over energy, so counts and shares are approximate.", "A shell's centre is the mean energy of the middle 80% of its filled states, over all its element's atoms, and its marks are the means around their 10% and 90% points. Its count includes its share of the bonds, so a formally empty shell has one too.", "Energies are from the valence-band top, and states are counted down to −17 eV. A shell may have gaps between its marks, so its centre is a mean and needn't be a level. Weight in a distant band can pull a mark far out, and the centre too.", "The shares of the highest filled and the lowest empty state are means over any states that are degenerate with them. Those within 0.3 eV can differ, since a flatter band nearby can outweigh that state.", "The rest of the states lies in shells that aren't named, such as most elements' outer s, or in no orbital, as between the atoms. Most metals' empty p shells aren't projected on, so their neighbours' counts and shares take in part of that weight.", "These states are calculated without spin–orbit coupling, which would split In 5p, Te 5p and Tl 6p.", "The remaining notes are on the crystal's structure and ground state.", "The gap in r²SCAN+rVV10 is typically 20 to 30% too narrow, by our tests.", "With spin–orbit coupling a gap in r²SCAN+rVV10 is usually too narrow, so it needn't be nearer the real one than the gap without."], "structure": {"cell": {"a": 6.456, "c": 12.732}, "sites": [["Li", "2a", 0, 0, 0], ["Li", "2c", 0, 0.5, 0.25], ["Tl", "2b", 0, 0, 0.5], ["In", "2d", 0, 0.5, 0.75], ["Te", "8g", 0.2376, 0.2451, 0.1272]], "relaxed_in": "r²SCAN+rVV10", "starting_structure": "a calculated one from the Open Quantum Materials Database"}, "values": {"filled_shells": {"Tl 6s": {"electrons_per_atom": 1.3, "centre_eV": -6.27, "lower_mark_eV": -10.8, "upper_mark_eV": -4.8}, "Tl 6p": {"electrons_per_atom": 1.6, "centre_eV": null, "lower_mark_eV": null, "upper_mark_eV": -1.1}, "In 5s": {"electrons_per_atom": 1.1, "centre_eV": -5.6, "lower_mark_eV": -10.7, "upper_mark_eV": -4.3}, "In 5p": {"electrons_per_atom": 1.7, "centre_eV": null, "lower_mark_eV": null, "upper_mark_eV": -1.3}, "Te 5s": {"electrons_per_atom": 1.7, "centre_eV": -10.32, "lower_mark_eV": -11.6, "upper_mark_eV": -7.9}, "Te 5p": {"electrons_per_atom": 4.6, "centre_eV": -1.58, "lower_mark_eV": -3.9, "upper_mark_eV": -0.5}}, "shares_within_0.3_eV_of_the_valence_band_top_percent": {"Te 5p": 95, "Tl 6p": 1, "In 5p": 1, "the rest": 2}, "shares_within_0.3_eV_of_the_conduction_band_bottom_percent": {"Te 5p": 58, "Tl 6s": 29, "Te 5s": 4, "In 5p": 3, "In 5s": 1, "the rest": 5}, "shares_of_the_highest_filled_state_percent": {"Te 5p": 97, "Tl 6p": 1, "the rest": 2}, "shares_of_the_lowest_empty_state_percent": {"Te 5p": 52, "Tl 6s": 30, "In 5p": 7, "Te 5s": 5, "the rest": 5}}, "ground_state": {"method": "r²SCAN+rVV10", "program": "our DFT code", "energy_above_hull_meV_per_atom": 49, "magnetic_order": "none"}, "notes_on_the_results": {"notes": ["Part of Tl 6p lies far down, among the s bands, which pull its lower mark down to −10.3 eV, and can pull its centre too, which comes out at −3.68 eV, so neither is given as a value.", "Part of In 5p lies far down, among the s bands, which pull its lower mark down to −10.4 eV, and can pull its centre too, which comes out at −3.93 eV, so neither is given as a value."]}, "run_times": {"this_property": ["Our DFT code, r²SCAN+rVV10 single point with density of states (8 atoms, 5×5×5 k-mesh, 10×10×10 k-mesh for the density of states): 42 s on 16 vCPUs (Intel Xeon)."]}}